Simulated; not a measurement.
{"formula": "Rb3Mn2PaO8", "space_group": "C2", "property": "relaxed structure and formation energy", "method": {"name": "r²SCAN+U (U = 1.7 eV on Mn)", "program": "dft", "known_error": "On oxides and halides with a U in our tests, it missed measured formation enthalpies by 0.03 eV per atom and volumes by 1% on average."}, "notes": ["A learned potential took the relaxation's first steps, and DFT finished it. No distortion of lower symmetry was looked for, except any that an order of spins or orbitals brings, so the crystal may be unstable against one.", "The values with spin–orbit coupling rest on a further run, with no atom moved and the spins started along c. All the others leave it out. With Pa to Cm we haven't tested the coupling's effect on the formation energy against measurement, and it can differ much between functionals and between programs.", "The hull is built from a list of measured and predicted phases of these elements, in the same method. Most of those were relaxed by a learned potential and then loosely by DFT, which in a few left the potential's cell as it was.", "The energies of the metals with a U, and of O₂, F₂ and Cl₂, each have a shift that is fitted to measured formation enthalpies.", "A label such as Rb1 counts that element's sites, in the structure's order.", "The formation energy is relative to bcc Rb, Mn's fitted energy, tetragonal Pa and O₂'s fitted energy.", "Our list of phases has no other structure of this formula, so none was compared.", "Few compounds of Pa have been made, so a missing competing phase is likelier than usual.", "Protactinium has no stable isotope, so this crystal is radioactive.", "In our tests on oxides, the gap in r²SCAN with a U missed measured ones by 0.5 eV on average, and was about as often too wide as too narrow.", "r²SCAN+U can choose the wrong magnetic order, or give one to a crystal that really has none.", "With a U, an order of the d orbitals can distort a crystal far more than it really does."], "caution": "Some of these results are doubtful; see the notes after them.", "values": {"formation_energy_eV_per_atom": -2.291, "energy_above_hull_meV_per_atom": 157, "band_gap_eV": 0.89, "gap_is_direct": false, "least_direct_gap_eV": 0.97, "density_g_per_cm3": 4.88, "volume_Å3_per_atom": 17.62, "magnetic_order": "ferromagnetic", "kind_of_order_is_decided_in_this_method": false, "net_moment_μB_per_formula_unit": 6.0, "formation_energy_with_spin_orbit_eV_per_atom": -2.3, "band_gap_with_spin_orbit_eV": 0.89, "dimensions_of_bonding": 3, "is_polar": true, "nearest_neighbours_Å": {"Mn–O": 1.65, "Pa–O": 2.12, "Rb–O": 2.74}, "neighbours": {"Rb1": "10 O at 2.94 to 3.58 Å [2 more O at 4.04 Å]", "Rb2": "10 O at 2.74 to 3.44 Å [1 more O at 3.71 Å]", "Mn": "4 O at 1.65 to 1.87 Å [MnO₄ tetrahedron, uneven bonds, angles 97 to 121°]", "Pa": "6 O (2 at 2.12 and 4 at 2.20 Å) [PaO₆ octahedron]", "O1": "1 Mn at 1.87 Å, 1 Pa at 2.12 Å and 3 Rb (1 at 3.00, 1 at 3.03 and 1 at 3.09 Å)", "O2 and O4": "1 Mn at 1.80 to 1.83 Å, 1 Pa at 2.20 Å and 4 Rb at 2.99 to 3.37 Å", "O3": "1 Mn at 1.65 Å and 3 Rb (1 at 2.74, 1 at 2.94 and 1 at 3.58 Å)"}, "shortest_distances_of_other_pairs_Å": {"Rb–Mn": 3.45, "Rb–Pa": 3.79, "Mn–Pa": 3.95, "Rb–Rb": 3.99}, "lowest_mixture_of_other_formulas": [{"formula": "RbPaO3", "space_group": "Pm-3m", "share_of_atoms": 0.357, "formation_energy_eV_per_atom": -3.445, "structure_is_from": "the Materials Project"}, {"formula": "Rb2Mn3O7", "space_group": "P-1", "share_of_atoms": 0.286, "formation_energy_eV_per_atom": -1.91, "structure_is_by_analogy": true}, {"formula": "Rb3MnO4", "space_group": "Pnma", "share_of_atoms": 0.191, "formation_energy_eV_per_atom": -1.792, "structure_is_by_analogy": true}, {"formula": "RbMn2O4", "space_group": "Pmmn", "share_of_atoms": 0.167, "formation_energy_eV_per_atom": -1.985, "structure_is_by_analogy": true}], "energy_above_that_mixture_meV_per_atom": 157}, "structure": {"cell": {"a": 10.337, "b": 6.048, "c": 7.894, "beta": 91.54}, "sites": [["Rb", "2a", 0, 0, 0], ["Rb", "4c", 0.165, 0.466, 0.292], ["Mn", "4c", 0.1686, 0.4579, 0.746], ["Pa", "2b", 0, 0.9625, 0.5], ["O", "4c", 0.0825, 0.2071, 0.6616], ["O", "4c", 0.0909, 0.7066, 0.6605], ["O", "4c", 0.1606, 0.3949, 0.9493], ["O", "4c", 0.1733, 0.9722, 0.3439]], "relaxed_in": "r²SCAN+U (U = 1.7 eV on Mn)", "before_relaxation": {"source": "a calculated one from the Alexandria database", "space_group": "P-3m1", "cell": {"a": 6.09, "c": 8.117}, "sites": [["Rb", "1a", 0, 0, 0], ["Rb", "2d", "1/3", "2/3", 0.2826], ["Mn", "2d", "1/3", "2/3", 0.7368], ["Pa", "1b", 0, 0, 0.5], ["O", "2d", "1/3", "2/3", 0.9459], ["O", "6i", 0.1663, 0.8337, 0.658]]}}, "notes_on_the_results": {"notes": ["The lowest orders that were compared lie within 1 meV per magnetic atom of each other, so in this method the crystal would order only below about 10 K, if at all, unless other pairs of spins couple more strongly.", "The crystal's relaxation began in space group P-3m1 with 14 atoms in the primitive cell, and didn't keep that symmetry.", "Through its 4 O, Mn shares corners with 3 Pa. Through its 6 O, Pa shares corners with 6 Mn. That count leaves out Rb.", "The magnetic order is undecided, since the lowest states are too close to rank with confidence.", "Occupations of the d shells' natural orbitals, out of 1 for each spin, with U = 1.7 eV on Mn: Mn, majority 0.99 × 2, 0.98, 0.51 × 2 and minority 0.31, 0.29, 0.22, 0.17, 0.13.", "The electrons with a U may settle in several states, and this is the lowest that a search found in this cell. The orbitals with a U have less symmetry than the starting structure, and the atoms were free to follow.", "The band gap is indirect, from a point near k = (0, 0.52, 0) to a point near k = (0.14, 0, −0.19). Both edges of the gap belong to the majority spin. The least direct gap within one spin lies at a point near k = (0, 0.52, 0). Here k is in the reciprocal axes of the conventional cell."]}, "run_times": {"relaxation_and_ground_state": ["The learned potential PET-OMat, first guess at the structure, which DFT may not use (14 atoms): 9 s on 4 vCPUs (AMD EPYC).", "r²SCAN+U single point, 12 runs (14 atoms): from 34 s to 96 s (both of those: 36 k-points, spin-polarised) on 4 vCPUs (Intel Xeon), summing to 14 min.", "r²SCAN+U single point, 13 runs (spin-polarised): from 25 s (28 atoms, 24 k-points, light settings) to 2.4 min (28 atoms, 98 k-points) on 16 vCPUs, summing to 12 min.", "r²SCAN+U search for the lowest filling of the orbitals, 3 runs (14 atoms, spin-polarised, light settings): from 29 s (16 k-points) to 6.1 min (18 k-points) on 4 vCPUs (Intel Xeon), summing to 7.2 min.", "r²SCAN+U relaxation, 2 runs (14 atoms, spin-polarised): 4.6 min (75 k-points, 13 steps) and 7.7 min (100 k-points, 20 steps) on 16 vCPUs.", "r²SCAN+U single point with band energies, 3 runs (14 atoms, spin-polarised): from 31 s (48 k-points, bands at 19 k-points) to 1.9 min (196 k-points, bands at 157 k-points) on 16 vCPUs (Intel Xeon), summing to 3.4 min.", "r²SCAN+U+SOC single point with band energies (14 atoms, 48 k-points, bands at 19 k-points): 1.8 min on 16 vCPUs (AMD EPYC).", "Together these used 9.3 vCPU-hours."]}}